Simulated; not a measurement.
{"formula": "Cs6PoO6", "space_group": "R-3", "property": "spin–orbit splittings at the band edges", "method": {"name": "r²SCAN with spin–orbit coupling", "program": "dft", "known_error": "In our tests on 11 semiconductors with no atom heavier than tellurium, r²SCAN's split-off energies were typically 5% under the measured ones (in Carrier and Wei, arXiv:cond-mat/0403409), while its gaps are usually too narrow, and its spin splittings have had only one test against measurement (Sakano et al., arXiv:1205.3005)."}, "notes": ["The bands, and so the gap, were made self-consistent with spin–orbit coupling, with no atom moved.", "The crystal has an inversion, which with time reversal keeps every level twofold, so no band's spins are split.", "The remaining notes are on the crystal's structure and ground state.", "Nearly all the compounds of Po from which the hull is built are copies of like elements' compounds, so a missing competing phase is likelier than usual."], "caution": "The crystal's structure or ground state is in some doubt; see the notes after the results.", "values": {"r²SCAN_gap_without_the_coupling_eV": 1.78, "r²SCAN_gap_with_the_coupling_eV": 1.8, "valence_top_at": "Γ", "conduction_bottom_at": "Γ", "valence_spin_splitting_meV": 0, "valence_spin_splitting_coefficient_α_eV_Å": 0, "conduction_spin_splitting_meV": 0, "conduction_spin_splitting_coefficient_α_eV_Å": 0}, "structure": {"cell": {"a": 10.699, "c": 9.771}, "sites": [["Cs", "18f", 0.0465, 0.2455, 0.6699], ["Po", "3a", 0, 0, 0], ["O", "18f", 0.0281, 0.1721, 0.1236]], "relaxed_in": "r²SCAN", "starting_structure": "a guess, made by putting other elements into another crystal's structure, with its cell estimated from like compounds, by learned potentials and a fit to DFT's volumes"}, "ground_state": {"method": "r²SCAN", "program": "dft", "energy_above_hull_meV_per_atom": 0, "magnetic_order": "none"}, "notes_on_the_results": {"notes": ["Without the coupling, neither edge is a threefold level that lies clear of the other bands, so no split-off energy is given.", "The remaining notes are on the crystal's structure and ground state.", "Spin–orbit coupling narrows the gap in r²SCAN little, if at all. In our tests on such compounds of Pb, Bi or Po, that gap was typically 20 to 30% narrower than HSE06's, which may itself be too wide."]}, "run_times": {"this_property": ["r²SCAN+SOC single point with band energies (13 atoms, 54 k-points, with a search for the band edges over many further k-points): 3.0 min on 16 vCPUs (Intel Xeon)."]}}